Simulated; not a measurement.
{"formula": "Ti2SbP", "space_group": "P6_3/mmc", "property": "relaxed structure and formation energy", "method": {"name": "r²SCAN", "program": "dft", "known_error": "On compounds other than oxides and halides in our tests, it missed measured formation enthalpies by 0.06 eV per atom and volumes by 1.6% on average. Its competing phases and elements may have used one too. Put on one zero, their energies agreed within 0.13 meV per atom in nine of ten, but about one magnetic run in fifty ended in another state."}, "notes": ["A learned potential took the relaxation's first steps, and DFT finished it. No distortion of lower symmetry was looked for, except any that an order of spins or orbitals brings, so the crystal may be unstable against one.", "The values with spin–orbit coupling rest on a further run, with no atom moved. All the others leave it out.", "The hull is built from a list of measured and predicted phases of these elements, in the same method. Most of those were relaxed by a learned potential and then loosely by DFT, which in a few left the potential's cell as it was.", "In our tests the cohesive energies of 22 transition metals missed by 0.4 eV per atom on average, and a compound carries its elements' errors in proportion.", "The states at the Fermi level are averaged over about 0.1 eV.", "Our list of phases has no other structure of this formula, so none was compared."], "structure": {"cell": {"a": 3.64, "c": 12.566}, "sites": [["Ti", "4f", "1/3", "2/3", 0.6006], ["Sb", "2c", "1/3", "2/3", 0.25], ["P", "2a", 0, 0, 0]], "relaxed_in": "r²SCAN", "before_relaxation": {"source": "a calculated one from the Materials Project", "space_group": "P6_3/mmc", "cell": {"a": 3.637, "c": 12.593}, "sites": [["Ti", "4f", "1/3", "2/3", 0.6006], ["Sb", "2c", "1/3", "2/3", 0.25], ["P", "2a", 0, 0, 0]]}}, "values": {"formation_energy_eV_per_atom": -1.015, "energy_above_hull_meV_per_atom": 0, "cohesive_energy_eV_per_atom": 4.84, "band_gap_eV": 0.0, "states_at_fermi_level_per_eV_per_atom": 0.35, "unenhanced_sommerfeld_coefficient_mJ_per_K2_per_mol_of_atoms": 0.82, "density_g_per_cm3": 5.72, "volume_Å3_per_atom": 18.02, "magnetic_order": "none", "formation_energy_with_spin_orbit_eV_per_atom": -1.016, "band_gap_with_spin_orbit_eV": 0.0, "states_at_fermi_level_with_spin_orbit_per_eV_per_atom": 0.34, "dimensions_of_bonding": 3, "is_polar": false, "nearest_neighbours_Å": {"Ti–P": 2.45, "Ti–Sb": 2.82}, "neighbours": {"Ti": "3 P at 2.45 Å, 3 Sb at 2.82 Å and 3 Ti at 3.29 Å", "Sb": "6 Ti at 2.82 Å [trigonal prism]", "P": "6 Ti at 2.45 Å [PTi₆ octahedron, angles 84 to 96°]"}, "shortest_distances_of_other_pairs_Å": {"Sb–Sb": 3.64}, "lowest_mixture_of_other_formulas": [{"formula": "Ti3P2", "space_group": "Pnma", "share_of_atoms": 0.625, "formation_energy_eV_per_atom": -1.274, "structure_is_by_analogy": true}, {"formula": "TiSb2", "space_group": "I4/mcm", "share_of_atoms": 0.375, "formation_energy_eV_per_atom": -0.417, "structure_is_from": "the Materials Project"}], "energy_above_that_mixture_meV_per_atom": -62}, "notes_on_the_results": {"notes": ["Through its 3 P, Ti shares edges with 3 Ti, and corners with 9 Ti (Ti–P–Ti 96 to 180°). That count leaves out Sb.", "The formation energy is relative to ω-Ti (lower in r²SCAN than its usual form), rhombohedral Sb and black P (measured enthalpies usually start from red P or else from white P, which lies higher).", "The relaxed crystal is itself among the listed phases, one from the Materials Project, and the Materials Project or the COD lists a sample in its space group.", "No lower state came from starting with parallel spins."]}, "run_times": {"relaxation_and_ground_state": ["r²SCAN single point, 5 runs (8 atoms): from 4 s (300 k-points, light settings) to 12 s (784 k-points) on 4 vCPUs, summing to 36 s.", "r²SCAN relaxation (8 atoms, 300 k-points, 5 steps): 15 s on 4 vCPUs (Intel Xeon Platinum 8488C).", "r²SCAN single point with band energies (8 atoms, 484 k-points, bands at 148 k-points): 17 s on 4 vCPUs (Intel Xeon 6975P-C).", "r²SCAN single point with density of states (8 atoms, 192 k-points, 1,536-point k-mesh for the density of states): 8 s on 4 vCPUs (AMD EPYC 9R45).", "r²SCAN+SOC single point with density of states (8 atoms, 192 k-points, 1,536-point k-mesh for the density of states): 12 s on 16 vCPUs (Intel Xeon).", "Together these used 8.3 vCPU-minutes."]}}